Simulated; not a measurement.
{"material": "amorphous Sb₅₄Se₄₆", "family": "infrared chalcogenide glasses", "design": {"base": "Se", "second": "Sb", "second_percent": 54, "third": null, "third_percent": 0, "fourth": null, "fourth_percent": 0}, "nominal_atomic_percent": {"Sb": 54.0, "Se": 46.0}, "method": "One cell of this glass, which learned potentials quenched from the melt and DFT then relaxed. One cell's values scatter about the glass's. The melts were cooled under a load, which was chosen to bring six trial glasses near their measured densities. So fast a quench leaves more disorder than a real glass has, and the composition may really crystallise or unmix. VASP then calculated the cells in r²SCAN+rVV10 at one k-point, without spin. A cell counts as relaxed if no force is over 0.15 eV/Å. A learned potential proposes how the ions follow a strain or a field, and directions in which it slides are pinned. That can leave one cell's modulus a fifth too high. The moduli are Voigt's averages, an upper bound. Neighbours are counted within 0.4 Å of the sum of their covalent radii but not across four-membered rings, and their means are over the atoms. The mean bond length averages each kind of bond's median. The formation energy is from the elements' crystals and molecules, whose runs had their own cutoff and k-meshes, with no correction. The electrons' responses are plain r²SCAN's. The spectrum is of independent electrons on a finer mesh, with the empty bands raised by HSE06's shift. Tauc's line is fitted where α is 100,000 to 400,000 per cm. The index is at 1550 nm, from that spectrum alone. The index leaves out the defects' absorption, below the Tauc gap or under 0.25 eV in r²SCAN. A nearly gapless cell's index can be a fifth from the others'.", "check_against_measurements": {"summary": "Against measurements on chalcogenide films and glasses, this method's mean error, and its root-mean-square error in a change, were: density 3% low and 4% (32 cases, and 1 with no value); Young's modulus 14% low and 20% (32 cases); index 7% high and 11% (18 cases); dielectric constant κ 4% high and 24% (8 cases, and 2 with no value); Tauc gap 22% low and 29% (27 cases). Over amorphous materials of all sorts, they were 1% high and 2% for 50 bond lengths, and 1% high and 13% for 53 coordination numbers. Between like materials the Tauc gap did no better than predicting no change. There were too few cases to judge dielectric constant κ. No formation energy or thermal conductivity was compared.", "properties": {"density": {"bar": "met", "least_change_taken_as_resolved": "10%"}, "Young's modulus": {"bar": "missed, with an error in a change of 20%, against a bar of 13% and 44% for predicting no change", "least_change_taken_as_resolved": "22%"}, "refractive index": {"bar": "missed, with an error in a change of 11%, against a bar of 3.5% and 22% for predicting no change", "least_change_taken_as_resolved": "13%"}, "mean bond length": {"bar": "missed, with an error in a change of 2.7% among films, against a bar of 2% and 22% for predicting no change", "least_change_taken_as_resolved": "4%"}, "mean coordination number": {"bar": "missed, with an error in a change of 13% (15% among films), against a bar of 10% and 69% for predicting no change", "least_change_taken_as_resolved": "17%"}}, "failed": {"Tauc gap, between like materials": "an error in a change of 29%, against a bar of 9% and 24% for predicting no change"}}, "atoms_in_the_cell": {"Sb": 54, "Se": 46}, "density_g_per_cm3": 5.586, "youngs_modulus_gpa": 25.146, "mean_coordination": 2.84, "mean_bond_length_angstrom": 2.744, "formation_energy_ev_per_atom": -0.11, "bulk_modulus_gpa": 20.812, "shear_modulus_gpa": 9.682, "failures": [], "structure_from_the_learned_potential": {"cubic_cell_side_angstrom": 14.353, "positions_angstrom": {"Sb": [[14.05, 1.068, 5.199], [11.39, 2.544, 9.3], [9.554, 0.668, 8.037], [6.797, 11.54, 4.635], [11.918, 13.593, 7.113], [4.475, 2.502, 9.735], [13.519, 11.665, 3.511], [2.768, 2.331, 2.338], [2.938, 13.966, 11.698], [10.768, 5.784, 9.585], [7.385, 4.397, 7.043], [8.021, 4.208, 1.398], [0.803, 3.541, 4.03], [9.121, 8.201, 2.511], [12.264, 14.036, 11.636], [2.91, 12.326, 1.413], [6.427, 0.57, 0.984], [3.918, 5.918, 5.931], [4.701, 8.581, 2.864], [0.385, 11.88, 6.239], [12.286, 6.279, 13.083], [13.687, 9.7, 7.667], [0.877, 11.543, 13.751], [7.353, 13.372, 13.019], [6.675, 3.403, 11.579], [6.962, 11.135, 9.524], [4.349, 13.094, 4.604], [1.236, 13.015, 8.757], [12.756, 14.233, 1.106], [11.445, 11.243, 8.796], [8.263, 8.79, 8.221], [0.924, 3.016, 14.336], [0.076, 5.364, 7.278], [9.688, 6.176, 6.862], [2.194, 8.703, 9.343], [3.008, 10.779, 5.663], [9.878, 10.619, 12.475], [11.555, 8.527, 6.033], [5.754, 9.007, 5.61], [4.707, 13.726, 7.47], [10.276, 1.796, 13.788], [11.293, 4.67, 4.915], [13.401, 6.01, 1.441], [9.112, 2.402, 5.75], [0.687, 14.037, 2.86], [1.024, 4.248, 10.587], [8.509, 7.238, 12.987], [11.016, 12.917, 4.438], [14.246, 8.196, 12.064], [4.911, 2.143, 4.816], [1.143, 8.839, 0.282], [5.928, 6.523, 9.608], [3.854, 5.006, 2.021], [4.776, 10.912, 14.034]], "Se": [[13.207, 6.719, 9.114], [9.099, 12.313, 10.393], [5.874, 1.843, 7.499], [13.061, 3.439, 1.709], [4.717, 8.778, 9.92], [13.002, 11.652, 11.092], [10.581, 8.413, 14.249], [11.659, 1.082, 4.035], [2.474, 9.991, 3.064], [7.731, 7.442, 4.674], [8.993, 1.278, 1.617], [6.411, 10.436, 2.014], [9.502, 4.285, 13.571], [7.398, 0.917, 4.508], [9.424, 12.441, 14.321], [5.747, 5.857, 12.086], [2.69, 2.99, 12.097], [3.005, 11.328, 11.91], [1.511, 5.562, 0.359], [2.666, 3.585, 6.105], [3.349, 11.394, 8.485], [13.422, 3.927, 12.26], [3.626, 0.138, 14.166], [7.13, 6.737, 0.845], [3.711, 8.512, 14.101], [13.495, 0.969, 9.748], [13.355, 6.434, 5.112], [9.635, 10.353, 6.666], [1.983, 7.672, 6.919], [8.285, 3.992, 9.512], [5.25, 14.268, 10.603], [1.901, 6.664, 11.338], [10.377, 5.861, 2.602], [10.106, 8.351, 10.04], [2.209, 0.765, 7.7], [12.675, 3.225, 7.124], [14.196, 0.324, 13.302], [5.876, 2.982, 0.148], [3.929, 5.133, 8.816], [7.199, 12.551, 7.327], [5.858, 4.433, 4.009], [11.455, 9.298, 3.592], [2.527, 6.488, 3.724], [7.432, 9.576, 12.486], [12.717, 11.595, 0.88], [8.631, 1.018, 11.914]]}}, "structure_relaxed_by_dft": {"cubic_cell_side_angstrom": 14.477, "positions_angstrom": {"Sb": [[14.204, 1.127, 5.177], [11.463, 2.541, 9.469], [9.612, 0.687, 8.165], [6.824, 11.605, 4.602], [11.97, 13.736, 7.221], [4.546, 2.615, 9.879], [13.492, 11.83, 3.596], [2.854, 2.343, 2.424], [2.927, 14.142, 11.816], [10.922, 5.911, 9.527], [7.454, 4.389, 7.082], [8.156, 4.293, 1.398], [0.893, 3.617, 4.084], [9.311, 8.297, 2.442], [12.374, 14.022, 11.602], [2.961, 12.385, 1.418], [6.461, 0.679, 1.001], [3.944, 5.933, 5.923], [4.813, 8.691, 2.834], [0.438, 11.903, 6.25], [12.458, 6.283, 13.139], [13.729, 9.839, 7.741], [0.873, 11.59, 13.961], [7.269, 13.519, 13.154], [6.799, 3.58, 11.688], [7.008, 11.17, 9.726], [4.361, 13.158, 4.799], [1.223, 13.209, 8.79], [12.758, 14.288, 1.04], [11.494, 11.343, 8.86], [8.33, 8.908, 8.243], [1.015, 2.964, 0.085], [14.476, 5.353, 7.316], [9.689, 6.336, 6.813], [2.082, 8.503, 9.431], [3.088, 10.785, 5.814], [9.943, 10.83, 12.68], [11.631, 8.618, 6.068], [5.912, 9.011, 5.613], [4.731, 13.856, 7.632], [10.259, 1.725, 13.869], [11.343, 4.793, 4.901], [13.596, 5.995, 1.383], [9.263, 2.445, 5.845], [0.586, 14.156, 2.828], [1.076, 4.165, 10.739], [8.734, 7.289, 13.058], [11.023, 13.146, 4.538], [14.465, 8.21, 12.258], [5.017, 2.129, 4.956], [1.203, 8.885, 0.376], [5.951, 6.624, 9.64], [4.028, 4.957, 2.073], [4.716, 11.017, 14.01]], "Se": [[13.421, 6.775, 9.21], [9.065, 12.436, 10.644], [5.929, 1.986, 7.587], [13.224, 3.446, 1.703], [4.618, 8.864, 9.752], [13.324, 11.731, 10.949], [10.807, 8.447, 14.362], [11.756, 1.129, 4.042], [2.572, 10.048, 3.165], [7.942, 7.514, 4.661], [9.015, 1.303, 1.628], [6.439, 10.662, 2.052], [9.741, 4.298, 13.786], [7.509, 0.991, 4.586], [9.383, 12.648, 0.013], [5.899, 6.088, 12.154], [2.798, 3.0, 12.282], [2.869, 11.437, 12.044], [1.574, 5.514, 0.326], [2.684, 3.613, 6.168], [3.376, 11.64, 8.558], [13.598, 3.907, 12.403], [3.592, 0.106, 14.295], [7.324, 6.818, 0.798], [3.734, 8.597, 14.202], [13.588, 1.007, 9.797], [13.424, 6.512, 5.169], [9.708, 10.47, 6.681], [1.898, 7.564, 6.964], [8.379, 4.117, 9.534], [5.285, 14.4, 10.805], [1.971, 6.638, 11.494], [10.547, 5.929, 2.557], [10.104, 8.337, 10.14], [2.173, 0.731, 7.545], [12.547, 3.327, 7.192], [14.164, 0.28, 13.337], [5.971, 3.083, 0.086], [3.978, 5.128, 8.956], [7.113, 12.533, 7.529], [5.882, 4.488, 4.09], [11.676, 9.361, 3.634], [2.649, 6.524, 3.712], [7.608, 9.624, 12.689], [12.719, 11.662, 0.973], [8.512, 1.091, 12.037]]}}, "run_times": ["melt and quench on a learned NEP in LAMMPS, and an anneal on PET-MAD-S 1.6, 6 runs (100 atoms): 1,095 to 1,286 s each on 4 vCPUs (AMD EPYC).", "r²SCAN+rVV10 relaxation in VASP, 6 runs (100 atoms): 330 to 2,841 s each on 16 vCPUs (AMD EPYC, Intel Xeon).", "r²SCAN response to a field in VASP, with no result, 2 runs: 4,171 to 6,886 s each on 16 vCPUs (AMD EPYC, Intel Xeon).", "r²SCAN+rVV10 elastic constants in VASP, 6 runs (100 atoms): 810 to 1,522 s each on 16 vCPUs (AMD EPYC, Intel Xeon).", "HSE06 levels in VASP, 4 runs (100 atoms): 167 to 272 s each on 16 vCPUs (AMD EPYC, Intel Xeon).", "r²SCAN optical spectrum in VASP, 4 runs (100 atoms): 424 to 766 s each on 16 vCPUs (AMD EPYC, Intel Xeon).", "r²SCAN response to a field in VASP, 2 runs (100 atoms): 2,387 to 7,623 s each on 16 vCPUs (AMD EPYC, Intel Xeon).", "r²SCAN+rVV10 force constants in VASP, 2 runs (100 atoms): 392 to 606 s each on 16 vCPUs (AMD EPYC)."]}